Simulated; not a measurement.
{"property": "core-level binding energies and their shifts (XPS)", "surface": "bare cubic TaN(100), distorted", "species": "AlEt3 (triethylaluminium), adsorbed whole. Its Al is bonded to 1 N of the surface; 2 of its C are each bonded to 1 Ta of the surface; 2 of its H are each bonded to 1 Ta of the surface.", "series": ["Core levels after adsorption of compounds of Al on bare cubic TaN(100), distorted, changing the ligands"], "slab": "The slab was cut from the bulk crystal, with 3 atomic layers. The lowest is held at the bulk's places. The best arrangements from annealing with the learned potential PET-MAD-S were at most 0.01 eV lower in DFT. Here its cell has 48 Ta, 48 N, Al, 6 C and 15 H in all, on 1.54 nm², which makes 0.65 of the added species per nm². Real cubic TaN has vacancies. This perfect, thin slab distorts, which lifts one top N in four and lowers the energy by about 0.17 eV for each top Ta. That pattern is this cell's, not a measured one, and an adsorbate can change it. The clean face is metastable, as a rearranged form of a slab of 64 atoms lies about 0.9 eV lower in r²SCAN+rVV10.", "definition": "A binding energy is the energy that takes one electron out of that atom's core shell, with the other electrons relaxed and the nuclei held, as in the main line of an X-ray photoelectron spectrum (XPS). It counts from the Fermi level. For a shift from a gas, the clean face's work function is added. A shift is this line less the other, so that a positive one is a higher binding energy. Its initial-state part is the change in the depth of the shell's Kohn–Sham level without a hole, and its final-state part is the rest, which is negative where the hole is better screened. Satellites, multiplets and vibrations are left out.", "method": "Plane-wave PAW DFT in VASP 6.6.1, in r²SCAN, RPBE and PBEsol, all on that one structure, with a cutoff of 450 eV, real-space projectors, Gaussian smearing of 0.15 eV, a Γ-centred 3×3 mesh, and the Coulomb kernel cut off across the vacuum. The PAW files are Ta_pv, N_GW, Al_GW, C and H. Each energy is the difference of two self-consistent total energies, with and without the hole (ΔSCF). The hole is spherical and has no spin, and the rest of the core is frozen. The runs have no spin. The electron goes to the Fermi level. Our own classical correction, for a charge and its mirror image with the calculated dipole, takes out the repulsion of the hole's periodic images. Charges are Bader's, from critic2, and count the hole's own. They're only a rough guide to a shift, since a hole makes its atom's basin swell, and the border between two atoms of one element moves easily. So a species' gain of Bader electrons overstates what the hole draws from the slab, most of all where its atom is bonded to the surface. A bond here is a distance within about 0.4 Å of the sum of two covalent radii.", "scale": "The calculation gives only differences, so each functional is made to match one measured line of each element, which no shift depends on: Al 2p3/2 at 72.7 eV from the Fermi level in aluminium (as given by Preobrajenski et al., 2021); C 1s at 290.84 eV in CH4 gas (as given by Wang and Chong, 2025); Ta 4f7/2 at 21.6 eV from the Fermi level in tantalum (as given by the X-Ray Data Booklet); N 1s at 405.52 eV in NH3 gas (as given by Jana and Herbert, 2023).", "known_errors": "Our lab check was on faces of metals, clean and with atoms or small molecules. r²SCAN missed 19 measured shifts of the substrate's own top atoms by 0.07 eV on average, or 20% of their mean size (RPBE by 0.06 eV and PBEsol by 0.06 eV), and by 0.1 at most, and had the right sign in 15 of the 15 of 0.2 eV or more. It missed 34 binding energies by 0.20 eV on average, or 0.05% (RPBE by 0.26 eV and PBEsol by 0.27 eV), and by 0.7 at most. In a change of those from one species or surface to another it missed by 0.29 eV, or 23% of the changes' mean size. That met our own marks. It had no case like this one, with such a species on this sort of substrate, so these values' errors may be larger. The scale of Al and Ta is set in a metallic crystal, and carries over to other materials less well. On such scales r²SCAN's binding energies of gases were off from measurements by -0.1 to +0.1 eV for Sn, -1.2 to -0.3 eV for Ti, -1.1 to -0.3 eV for Cr, +0.3 to +0.4 eV for Fe and +0.2 to +0.9 eV for Co (at most 0.3%), and no other element was tested. A distance between such a line and another element's has that error too, and shifts between like compounds should be surer. On the molecules by which we chose the PAW files, r²SCAN's shifts differed on average from those of all-electron PySCF, whose whole core relaxes, by 0.15 eV for Al (6%; 6 molecules; 0.09 eV in the final-state part alone), 0.05 eV for C (1%; 10 molecules; 0.03 eV in the final-state part alone), 0.19 eV for Ta (6%; 3 molecules; 0.07 eV in the final-state part alone) and 0.04 eV for N (1%; 8 molecules; 0.02 eV in the final-state part alone). In tests on Al, Cu or Ru, a line moved by 0.02 eV on average and 0.07 at most with the holes twice as far apart, at the same coverage (6 holes, in PBEsol); by 0.01 eV on average and 0.02 at most with a finer k-mesh (6 holes, in PBEsol); by 0.04 eV on average and 0.14 at most with a cutoff of 600 eV and exact projectors (6 holes, in r²SCAN). At the top of a tall species the holes' distance moved one by 0.11 eV. No thicker slab of a metal was tested. No shift of a surface species from a free molecule was checked against measurements, and such a one also has the error of the face's vacuum level. The lines are for this coverage, and include the field of the species in the other cells. In three PBEsol tests outside metals, a quarter of the coverage moved a line by 0.14 to 0.37 eV, or 14 to 27% of the species' change to the vacuum level. A line also depends on its structure: bonds 0.02 Å shorter moved one molecule's Hf 4f by 0.22 eV.", "substrate": {"about": "Its own lines are of a hole in a supercell of 128 atoms of the bulk crystal, at the slab's calculated lattice. The scales' crystals have lattices of their own, so even a pure metal's line can differ a little from the one that sets its scale.", "doubt": "Ta's levels in the clean slab's middle lie 0.8 eV higher than the bulk's, from the Fermi level in r²SCAN. So the slab is probably too thin, or too distorted, and its lines and shifts may be off by as much.", "binding_energy_eV": {"Ta 4f7/2": {"r²SCAN": 24.02, "RPBE": 23.92, "PBEsol": 23.89}, "N 1s": {"r²SCAN": 398.42, "RPBE": 398.45, "PBEsol": 398.64}}, "clean_face's_work_function_eV": {"r²SCAN": 3.28, "RPBE": 3.18, "PBEsol": 3.49}, "work_function_with_the_species_in_r²SCAN_eV": 3.1}, "lines": [{"line": "Al 2p3/2", "atom": "Al1", "which_is": "Al in AlEt3, bonded to 3 C, and to N of the surface", "atoms_like_it_with_itself": 1, "bond_lengths_ang": {"C": [1.97, 2.05, 2.07], "surface N": [1.89]}, "height_over_the_clean_face's_outermost_heavy_atom_ang": 1.9, "binding_energy_eV": {"r²SCAN": 73.5, "RPBE": 73.47, "PBEsol": 73.3}, "shifts": [{"from": "free AlEt3's Al bonded to 3 C", "eV": {"r²SCAN": -2.12, "RPBE": -2.2, "PBEsol": -2.09}, "initial-state_part_in_r²SCAN_eV": 0.12, "final-state_part_in_r²SCAN_eV": -2.24}], "in_r²SCAN": {"bader_charge_without_and_with_the_hole_e": [2.3, 2.33], "species'_gain_of_bader_electrons_with_the_hole": 0.49, "correction_for_the_hole's_images_already_included_eV": -0.03}}, {"line": "C 1s", "atom": "C2", "which_is": "C in AlEt3, bonded to 2 H, C and Al, and to Ta of the surface", "atoms_like_it_with_itself": 2, "bond_lengths_ang": {"H": [1.1, 1.1], "C": [1.53], "Al": [2.07], "surface Ta": [2.58]}, "height_over_the_clean_face's_outermost_heavy_atom_ang": 1.9, "binding_energy_eV": {"r²SCAN": 284.73, "RPBE": 284.7, "PBEsol": 284.7}, "shifts": [{"from": "free AlEt3's C bonded to 2 H, C and Al", "eV": {"r²SCAN": -1.35, "RPBE": -1.45, "PBEsol": -1.29}, "initial-state_part_in_r²SCAN_eV": 0.86, "final-state_part_in_r²SCAN_eV": -2.21}], "in_r²SCAN": {"bader_charge_without_and_with_the_hole_e": [-0.73, -1.33], "species'_gain_of_bader_electrons_with_the_hole": 0.38, "correction_for_the_hole's_images_already_included_eV": -0.03}}, {"line": "C 1s", "atom": "C3", "which_is": "C in AlEt3, bonded to 2 H, C and Al", "atoms_like_it_with_itself": 1, "bond_lengths_ang": {"H": [1.1, 1.1], "C": [1.54], "Al": [1.97]}, "height_over_the_clean_face's_outermost_heavy_atom_ang": 3.3, "doubt": "With a hole in every cell the work function is under 2 eV, so the species probably draws too many electrons. In one such test, putting the holes twice as far apart cut those by 30%, and the line by 0.11 eV.", "binding_energy_eV": {"r²SCAN": 284.53, "RPBE": 284.57, "PBEsol": 284.49}, "shifts": [{"from": "free AlEt3's C bonded to 2 H, C and Al", "eV": {"r²SCAN": -1.55, "RPBE": -1.58, "PBEsol": -1.5}, "initial-state_part_in_r²SCAN_eV": -0.02, "final-state_part_in_r²SCAN_eV": -1.53}], "in_r²SCAN": {"bader_charge_without_and_with_the_hole_e": [-0.61, -1.29], "species'_gain_of_bader_electrons_with_the_hole": 0.33, "correction_for_the_hole's_images_already_included_eV": -0.11}}, {"line": "C 1s", "atom": "C4", "which_is": "C in AlEt3, bonded to 3 H and C", "atoms_like_it_with_itself": 3, "bond_lengths_ang": {"H": [1.09, 1.09, 1.1], "C": [1.53]}, "height_over_the_clean_face's_outermost_heavy_atom_ang": 2.5, "binding_energy_eV": {"r²SCAN": 285.64, "RPBE": 285.55, "PBEsol": 285.43}, "shifts": [{"from": "free AlEt3's C bonded to 3 H and C", "eV": {"r²SCAN": -1.43, "RPBE": -1.57, "PBEsol": -1.45}, "initial-state_part_in_r²SCAN_eV": 0.69, "final-state_part_in_r²SCAN_eV": -2.12}], "in_r²SCAN": {"bader_charge_without_and_with_the_hole_e": [0.06, -1.09], "species'_gain_of_bader_electrons_with_the_hole": 0.4, "range_of_the_like_atoms'_initial-state_shifts_from_this_one_eV": [-0.31, 0.05], "correction_for_the_hole's_images_already_included_eV": -0.04}}, {"line": "Ta 4f7/2", "atom": "Ta5", "which_is": "surface Ta bonded to 5 N and H, and to C of the species", "atoms_like_it_with_itself": 2, "bond_lengths_ang": {"N": [2.21, 2.23, 2.26, 2.28, 2.33], "H": [2.23], "species C": [2.66]}, "height_over_the_clean_face's_outermost_heavy_atom_ang": -0.6, "binding_energy_eV": {"r²SCAN": 23.87, "RPBE": 23.74, "PBEsol": 23.72}, "shifts": [{"from": "the substrate's own line", "eV": {"r²SCAN": -0.15, "RPBE": -0.17, "PBEsol": -0.17}, "initial-state_part_in_r²SCAN_eV": -0.25, "final-state_part_in_r²SCAN_eV": 0.1}], "in_r²SCAN": {"bader_charge_without_and_with_the_hole_e": [1.72, 1.21], "correction_for_the_hole's_images_already_included_eV": 0.0}}, {"line": "N 1s", "atom": "N6", "which_is": "surface N bonded to 4 Ta, and to Al of the species", "atoms_like_it_with_itself": 1, "bond_lengths_ang": {"Ta": [2.15, 2.16, 2.28, 2.29], "species Al": [1.89]}, "height_over_the_clean_face's_outermost_heavy_atom_ang": 0.2, "binding_energy_eV": {"r²SCAN": 397.75, "RPBE": 397.78, "PBEsol": 397.96}, "shifts": [{"from": "the substrate's own line", "eV": {"r²SCAN": -0.68, "RPBE": -0.67, "PBEsol": -0.68}, "initial-state_part_in_r²SCAN_eV": -0.86, "final-state_part_in_r²SCAN_eV": 0.18}], "in_r²SCAN": {"bader_charge_without_and_with_the_hole_e": [-1.83, -1.52], "correction_for_the_hole's_images_already_included_eV": 0.0}}], "agreement_of_the_functionals": {"shifts_whose_sign_they_agree_on": 6, "shifts_whose_sign_they_disagree_on": 0, "their_mean_span": "0.09 eV, or 7% of the shifts' mean size"}, "clean_face's_top_atoms'_binding_energies_in_r²SCAN_eV": ["N bonded to 5 Ta, 0.0 Å deep: 397.65", "Ta bonded to 5 N, 0.7 Å deep: 23.85", "N bonded to 5 Ta, 0.6 Å deep: 397.33"], "structure": {"about": "In Å, with z along the outward normal. The atoms with lines are numbered, and the rest of the species and the slab's nearest atoms follow.", "cell_ang": [[12.409, 0.0, 0.0], [0.0, 12.409, 0.0], [0.0, 0.0, 20.0]], "atoms": ["Al1 0.00 0.00 0.00", "C2 -1.13 -1.73 0.00", "C3 1.39 -0.22 1.39", "C4 -2.53 1.72 0.58", "Ta5 -0.74 1.49 -2.55", "N6 0.80 0.04 -1.71", "C -1.08 1.74 0.08", "H -2.93 2.73 0.72", "H -3.19 1.20 -0.13", "H -2.63 1.19 1.52", "H -0.43 2.15 0.87", "H -0.99 2.59 -0.63", "C 2.38 -1.31 0.94", "H 2.92 -0.99 0.03", "H 3.15 -1.53 1.68", "H 1.88 -2.26 0.70", "H 0.95 -0.51 2.35", "H 1.93 0.71 1.57", "C -2.59 -1.65 0.49", "H -2.67 -1.10 1.42", "H -3.23 -1.11 -0.22", "H -3.03 -2.64 0.65", "H -1.06 -2.62 -0.65", "H -0.51 -2.10 0.83", "Ta 2.12 1.46 -2.62", "Ta 2.13 -1.41 -2.61", "N -0.92 1.39 -4.75", "N 0.74 3.14 -2.33", "Ta -0.74 -1.44 -2.54", "N -2.47 0.03 -2.51", "N -2.40 3.13 -2.53", "N -2.40 -3.08 -2.54", "N 0.74 -3.10 -2.33", "Ta -4.09 -1.60 -2.63", "Ta -4.09 1.66 -2.63", "N 3.79 0.03 -2.50", "Ta 0.74 0.02 -4.61", "Ta -0.73 7.67 -2.63", "Ta 0.53 3.11 -4.64", "Ta -0.73 4.78 -2.63", "Ta -2.19 3.13 -4.69", "Ta -2.63 0.03 -4.68", "N -5.56 0.03 -2.30", "N 3.80 -3.07 -2.51", "N -5.49 -3.09 -1.93", "N -5.49 3.14 -1.94", "N -0.91 -1.34 -4.75"]}, "run_times": ["the ground state of a slab in VASP, in PBEsol and then RPBE and then r²SCAN (118 atoms): 2,484 s on 16 vCPUs (AMD EPYC).", "a core hole of a slab in VASP, in PBEsol and then RPBE and then r²SCAN, 6 runs (118 atoms): 1,628 to 3,716 s each on 16 vCPUs (AMD EPYC, Intel Xeon)."]}